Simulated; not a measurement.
{"formula": "RuGa", "space_group": "Pm-3m", "property": "surface energy and work function", "of": {"face": "(1 1 1)", "termination": "half a plane of Ru, with Ga at 0.86 Å beneath it as cut"}, "method": {"name": "r²SCAN on a slab", "program": "dft", "known_error": "In our r²SCAN tests, work functions were 0.2 eV too low on average and up to 0.7 (37 faces of 16 crystals), and five elements' mean surface energies within 21% of measurement; compounds' are untested."}, "notes": ["The surface stress is rough: in our test on one face of a metal, it went from 0.8 to 1.9 N/m with the mesh and the thickness.", "The cut leaves half of one plane on each side, and a face that ends in a whole plane can have very different values.", "The cut breaks 38.5 Ru–Ga (2.60 Å), 19.3 Ga–Ga (3.00 Å) and 19.3 Ru–Ru (3.00 Å) bonds per nm², for the two new faces together.", "The slab is bare and stoichiometric. A learned potential (PET-OMat) chose its cut and starting positions, from which r²SCAN relaxed it. A reconstruction may have been missed, and no other thickness was tried."], "caution": "The crystal's structure or ground state is in some doubt; see the notes after the results.", "structure": {"cell": {"a": 2.998}, "sites": [["Ru", "1a", 0, 0, 0], ["Ga", "1b", 0.5, 0.5, 0.5]], "relaxed_in": "r²SCAN", "starting_structure": "a measured one from the Crystallography Open Database", "slab": {"atoms": 36, "thickness_A": 15.6, "surface_cell": {"a": 4.24, "b": 7.34, "gamma": 90.0}}}, "values": {"surface_energy_J_per_m2": 2.23, "work_function_eV": 4.82, "tensile_surface_stress_averaged_over_directions_N_per_m": 2.2, "outer_atoms_move_out_from_slab_middle_A": {"Ru": -0.48}}, "ground_state": {"method": "r²SCAN", "program": "dft", "energy_above_hull_meV_per_atom": 5, "magnetic_order": "none"}, "notes_on_the_results": {"notes": ["Another cut of this face gives 2.47 J/m², as the mean of its two sides.", "The remaining notes are on the crystal's structure and ground state.", "Learned potentials relaxed some other structures of this formula and put them higher, and DFT didn't calculate them, so one may still be lower."]}, "run_times": {"this_property": ["The learned potential PET-OMat, first guess at the structure, which DFT may not use (2 atoms): 6 s on 4 vCPUs (Intel Xeon).", "The learned potential PET-OMat, screening and relaxations of candidate slabs, 3 runs (at most 112 atoms): from 24 s (1 face) to 66 s (7 faces) on 16 vCPUs, summing to 1.9 min.", "r²SCAN relaxation in a fixed cell (14 atoms, 117 k-points, cell with vacuum, 4 steps): 37 s on 4 vCPUs (Intel Xeon 6975P-C).", "r²SCAN relaxation in a fixed cell, 4 runs (cell with vacuum): from 12 s (20 atoms, 81 k-points, 4 steps) to 43 s (20 atoms, 81 k-points, 5 steps) on 16 vCPUs (AMD EPYC), summing to 1.8 min.", "r²SCAN single point, 5 runs: from 16 s (2 atoms, 7,657 k-points) to 48 s (4 atoms, 3,952 k-points) on 4 vCPUs (AMD EPYC), summing to 2.5 min.", "r²SCAN single point, 4 runs (cell with vacuum): from 19 s (20 atoms, 169 k-points) to 61 s (36 atoms, 104 k-points) on 16 vCPUs (AMD EPYC), summing to 2.3 min.", "Together these used 1.8 vCPU-hours.", "These runs were for 5 cuts of its faces together."]}}